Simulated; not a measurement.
{"formula": "KLiPuCl6", "space_group": "P-31c", "property": "refractive index and optical absorption", "method": {"name": "r²SCAN+rVV10 by independent particles, moved to HSE06's gap, without excitons, local fields, phonons or spin–orbit coupling", "program": "dft", "known_error": "We have no test on magnets, and in our tests on 54 other crystals with direct gaps over 1.2 eV, it missed the refractive index measured below the gap by 3% on average."}, "notes": ["Spin–orbit coupling, which is left out, splits a partly filled f shell, and may change the gap and this spectrum markedly.", "The onsets share the error of HSE06's gap. We have no test on such magnets, and in our tests on four magnetic dioxides of actinides HSE06 missed the measured gap by 0.3 eV on average.", "The remaining notes are on the crystal's structure and ground state.", "A partly filled 5f shell has several states in r²SCAN, and a calculation can end in one that is up to 0.1 eV per atom above the lowest, with another gap and another ranking of the magnetic orders.", "r²SCAN puts the filled 5f levels of plutonium too high and the empty ones too low, so the real gap may be much wider than r²SCAN's, as it was by 1.5 to 2 eV in our tests of three dioxides.", "r²SCAN+rVV10 can choose the wrong magnetic order, or give one to a crystal that really has none."], "caution": "Some of these results are doubtful; see the notes after them.", "values": {"refractive_index_at_long_wavelengths": 1.71, "electronic_permittivity": 2.93, "refractive_index_at_589_nm": 1.75, "refractive_index_at_589_nm_by_polarisation": {"across c": 1.76, "along c": 1.72}, "birefringence_at_long_wavelengths": 0.045, "birefringence_at_589_nm": 0.055, "abbe_number": 25, "onset_of_direct_absorption_at_1_per_μm_eV": 3.47, "onset_above_band_gap_eV": 0.49, "onset_of_direct_absorption_at_10_per_μm_eV": 4.13, "direct_absorption_at_589_nm_per_μm": 0, "efficiency_of_an_ideal_solar_cell_0.5_μm_thick_by_direct_absorption_percent": 1.8}, "structure": {"cell": {"a": 6.702, "c": 13.218}, "sites": [["K", "2b", 0, 0, 0], ["Li", "2c", "1/3", "2/3", 0.25], ["Pu", "2d", "2/3", "1/3", 0.25], ["Cl", "12i", -0.0048, 0.3653, 0.6393]], "relaxed_in": "r²SCAN+rVV10", "starting_structure": "a calculated one from the Alexandria database"}, "ground_state": {"method": "r²SCAN+rVV10", "program": "dft", "energy_above_hull_meV_per_atom": 14, "magnetic_order": "antiferromagnetic", "kind_of_order_is_decided_in_this_method": false}, "notes_on_the_results": {"notes": ["Every transition is moved up by 1.65 eV, which makes the least direct gap 2.98 eV, as in HSE06. That is also its band gap.", "The transition across r²SCAN+rVV10's least direct gap is forbidden or nearly so: its Kane energy 2|p|²/m is under 0.01 eV. No transition at that point up to 3.0 eV higher has a mean Kane energy of 1 eV.", "Direct absorption that is under 1 per μm, but can still matter in a thick piece, begins at the least direct gap of 2.98 eV.", "Some polarisation reaches 1 per μm at 3.01 eV, but from 3.06 to 3.38 eV none does, and only at 3.73 eV do they all. By axis, it is first reached at 3.03 eV across c and 3.71 eV along c. In between, the strongest absorption falls back to 0.32 per μm, at 3.33 eV.", "Up to 10 eV, the mean ε₂, smoothed by 0.1 eV, has 5 peaks, of which the lowest in energy and the most prominent are 0.81 at 4.2 eV, 2.2 at 6.0 eV, 2.6 at 7.5 eV and 2.9 at 9.0 eV.", "Sunlight (AM1.5G) offers 2.0 mA/cm² above the band gap of 2.98 eV, of which a film 500 nm thick on a mirror, with no reflection at its front, absorbs 0.7. With only the radiative loss of a perfect absorber with that gap, a film's efficiency would be 1.8%. That is as uncertain as the absorption near the edge.", "The shift exceeds the gap that it corrects, so the strength of the absorption near the edge is uncertain. Where that absorption is strong, the index is uncertain too, even at long wavelengths. In a magnet one shift for all transitions is crude, and those within an ion's own shell, which colour many such crystals, are missing. Its magnetic order, with its orbitals, has less symmetry than the given structure, and so adds to any difference between polarisations. Domains, or warmth, would average that part out. With Pu, spin–orbit coupling could lower the edge by anything from almost nothing to about 1.2 eV, and no value from this spectrum is corrected for that. If p, d or f levels of Pu form a band edge, spin–orbit coupling mixes them, which can brighten a weak or forbidden transition, though not one that parity forbids, and can shrink the spread between polarisations. r²SCAN+rVV10 misplaces the f levels of Pu, so the transitions from or to them are unreliable.", "The order of its spins splits polarisations that the given structure makes alike, so the spread of the onsets is unsure, and the birefringence may owe something to that order.", "A weaker band lies below the main absorption, and the onset at 1 per μm may be either's.", "The remaining notes are on the crystal's structure and ground state.", "The ground state's moments on plutonium are the spins alone, without the orbital moments that spin–orbit coupling brings. The real moments on plutonium, and their order, may be quite different, or they may vanish.", "In its magnetic order, a distortion strains the crystal by up to 1.0% and shifts atoms by up to 0.05 Å, which is averaged out in the structure that is given.", "Its orders lie further apart than couplings of spins could put them, mostly by their fillings of the 5f orbitals, so the order is in doubt."]}, "run_times": {"this_property": ["HSE06 single point with band energies, 2 runs (36 atoms, 6 k-points, bands at 6 k-points, spin-polarised): 22 to 28 min each on 32 vCPUs (Intel Xeon).", "PBEsol+U single point, 2 runs (36 atoms, 4 k-points, spin-polarised): 21 to 92 s each on 4 vCPUs.", "PBEsol+U search for the lowest filling of the orbitals (36 atoms, 4 k-points, spin-polarised, light settings): 2.1 min on 4 vCPUs (AMD EPYC).", "r²SCAN+rVV10 single point with independent-particle optics, 2 runs (36 atoms, 54 k-points, spin-polarised): 4.5 min (1 k-point for the optics, 104 empty bands) and 74 min (229 empty bands, k·p interpolation between the k-points) on 16 vCPUs (Intel Xeon).", "Together these used 48 vCPU-hours."]}}